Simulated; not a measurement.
{"formula": "Mn7FeO10Cl3", "space_group": "Fm-3m", "property": "orbital make-up of the electronic states", "method": {"name": "r²SCAN+U (U = 1.7 eV on Mn and 2.5 eV on Fe), with Löwdin's projections of the states", "program": "our DFT code", "known_error": "In our tests on eleven compounds of Cr to Ni, VASP's U, which acts on other orbitals than our DFT code's, gave the d states 1 to 9 points more of the valence edge, in one made the lowest empty state another band's, and moved the d states' centre up by up to 0.4 eV and the anion's p down by up to 0.6 in the five where those were compared, while another choice of orbitals often changes a share by 10 to 60% of itself."}, "notes": ["Our DFT code projects the states on free atoms' orbitals, made orthogonal by Löwdin's method, and our own script averages over energy, so counts and shares are approximate.", "A shell's centre is the mean energy of the middle 80% of its filled states, over all its element's atoms, and its marks are the means around their 10% and 90% points. Its count includes its share of the bonds, so a formally empty shell has one too.", "What a shell has below the lowest energy that is counted, as in the 2s bands of N, O and F, is left out, so its count can be short.", "Energies are from the valence-band top, and states are counted down to −12 eV. A shell may have gaps between its marks, so its centre is a mean and needn't be a level. Weight in a distant band can pull a mark far out, and the centre too.", "The U lowers the filled states of the shell that it acts on and raises the empty ones, so these figures depend on its size.", "The shares of the highest filled and the lowest empty state are means over any states that are degenerate with them. Those within 0.3 eV can differ, since a flatter band nearby can outweigh that state.", "The rest of the states lies in shells that aren't named, such as most elements' outer s, or in no orbital, as between the atoms. Most metals' empty p shells aren't projected on, so their neighbours' counts and shares take in part of that weight.", "The remaining notes are on the crystal's structure and ground state.", "In our tests on oxides, the gap in r²SCAN with a U missed measured ones by 0.5 eV on average, and was about as often too wide as too narrow.", "r²SCAN+U can choose the wrong magnetic order, or give one to a crystal that really has none."], "caution": "The crystal's structure or ground state is in some doubt; see the notes after the results.", "structure": {"cell": {"a": 13.144}, "sites": [["Mn", "4a", 0, 0, 0], ["Mn", "4b", 0.5, 0.5, 0.5], ["Mn", "48h", 0, 0.1761, 0.1761], ["Fe", "8c", 0.25, 0.25, 0.25], ["O", "32f", 0.1006, 0.1006, 0.1006], ["O", "48g", 0.0955, 0.25, 0.25], ["Cl", "24e", 0.3037, 0, 0]], "relaxed_in": "r²SCAN+U (U = 1.7 eV on Mn and 2.5 eV on Fe)", "starting_structure": "a calculated one from the Materials Project"}, "values": {"filled_shells": {"Mn 3d": {"electrons_per_atom": 5.0, "centre_eV": -3.45, "lower_mark_eV": -5.7, "upper_mark_eV": -1.1}, "Fe 3d": {"electrons_per_atom": 5.6, "centre_eV": -5.8, "lower_mark_eV": -7.0, "upper_mark_eV": -1.8}, "O 2p": {"electrons_per_atom": 5.1, "centre_eV": -3.26, "lower_mark_eV": -5.8, "upper_mark_eV": -0.9}, "Cl 3p": {"electrons_per_atom": 5.6, "centre_eV": -2.92, "lower_mark_eV": -4.6, "upper_mark_eV": -1.2}}, "shares_within_0.3_eV_of_the_valence_band_top_percent": {"O 2p": 55, "Mn 3d": 41, "Cl 3p": 1, "the rest": 3}, "shares_within_0.3_eV_of_the_conduction_band_bottom_percent": {"Mn 3d": 59, "O 2p": 20, "Fe 3d": 7, "the rest": 13}, "shares_of_the_highest_filled_state_percent": {"O 2p": 50, "Mn 3d": 47, "the rest": 3}, "shares_of_the_lowest_empty_state_percent": {"Mn 3d": 67, "O 2p": 16, "the rest": 16}, "other_spins_edge_below_the_valence_band_top_eV": 0.44, "other_spins_edge_above_the_conduction_band_bottom_eV": 1.39, "top_and_bottom_have_opposite_spins": false}, "ground_state": {"method": "r²SCAN+U", "program": "our DFT code", "energy_above_hull_meV_per_atom": 0, "magnetic_order": "ferrimagnetic", "kind_of_order_is_decided_in_this_method": false}, "notes_on_the_results": {"notes": ["The remaining notes are on the crystal's structure and ground state.", "The magnetic order is undecided, since the lowest states are too close to rank with confidence.", "The gap depends on the order: in r²SCAN+U and on the same k-points, another state, with opposed spins and no net moment, has a gap that is 0.23 eV wider.", "The electrons with a U may settle in several states, and this is the lowest that a search found in this cell."]}, "run_times": {"this_property": ["Our DFT code, r²SCAN+U single point with density of states (42 atoms, 4×4×4 k-mesh, 8×8×8 k-mesh for the density of states, spin-polarised): 91 s on 16 vCPUs (AMD EPYC)."]}}